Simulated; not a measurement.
{"series": "Core levels of the products of the adsorption of the methylsilanes on bare Co(0001)", "what_changes": "the number of methyl groups", "about": "These values are gathered from the members' own records, and the series may have further members that aren't given here. A pair of members is compared in the methods that have both. The methods disagree on it if two put it in opposite orders, each by more than any stated margin, and it's otherwise too close to tell if one is within that margin. Signs are counted likewise. A percentage is null where the mean size is within the margin. Agreement between methods doesn't show that they're right.", "quantities": [{"quantity": "Si 2p3/2 binding energy from the Fermi level, in eV", "methods_and_checks": ["Plane-wave PAW DFT in VASP 6.6.1, as the difference of total energies with and without a core hole, corrected on a surface for the hole's periodic images. Each functional takes the same structure, which r²SCAN+rVV10 in our DFT code relaxed, mostly from a learned potential's proposal. Each element's binding energies are tied to one measured line, so the functionals' agreement on their size shows little, and it's their changes between members that test them. The runs have a frozen core, and on our test molecules r²SCAN's 2p shifts of Al, Si, P and S were on average 6 to 7% larger than all-electron PySCF's, by up to 0.6 eV, and some metals' were off by as large a share or more. A small shift whose initial- and final-state parts nearly cancel can be off by a larger one. A member with unlike atoms of an element gives the sort that its note names. Unless the quantity names an element, that atom can be of another element from one member to the next, as the one that binds comes first. Outside metals each face has its own zero, its vacuum level, so a change of binding energy between faces includes that of their potentials, and spectra wouldn't show it as it stands. Members can differ in their site and coverage, and their own records have the known errors."], "members": [{"member": "SiH4", "note": "2p3/2 of Si in SiH3, bonded to 3 H, and to 3 Co of the surface; its sort is unchecked against measurements", "r²SCAN": 99.66, "RPBE": 99.73, "PBEsol": 99.76}, {"member": "SiHMe3", "note": "2p3/2 of Si in C3H9Si, bonded to 3 C, and to 3 Co of the surface; its sort is unchecked against measurements", "r²SCAN": 99.37, "RPBE": 99.46, "PBEsol": 99.48}], "agreement": {"margin": 0.1, "all methods": {"on_each_member's_sign": {"agree": 2, "disagree": 0}, "on_each_pair's_order": {"agree": 1, "disagree": 0}}, "RPBE against r²SCAN": {"on_each_member's_sign": {"agree": 2, "disagree": 0}, "on_each_pair's_order": {"agree": 1, "disagree": 0}, "mean_difference": 0.08, "mean_absolute_difference_as_percent_of_the_mean_size": 0.1, "mean_absolute_difference_in_changes_between_members_as_percent_of_their_mean_size": 6.9}, "PBEsol against r²SCAN": {"on_each_member's_sign": {"agree": 2, "disagree": 0}, "on_each_pair's_order": {"agree": 1, "disagree": 0}, "mean_difference": 0.105, "mean_absolute_difference_as_percent_of_the_mean_size": 0.1, "mean_absolute_difference_in_changes_between_members_as_percent_of_their_mean_size": 3.4}}}, {"quantity": "shift of the named atom's line from the free molecule's, in eV", "methods_and_checks": ["Plane-wave PAW DFT in VASP 6.6.1, as the difference of total energies with and without a core hole, corrected on a surface for the hole's periodic images. Each functional takes the same structure, which r²SCAN+rVV10 in our DFT code relaxed, mostly from a learned potential's proposal. Each element's binding energies are tied to one measured line, so the functionals' agreement on their size shows little, and it's their changes between members that test them. The runs have a frozen core, and on our test molecules r²SCAN's 2p shifts of Al, Si, P and S were on average 6 to 7% larger than all-electron PySCF's, by up to 0.6 eV, and some metals' were off by as large a share or more. A small shift whose initial- and final-state parts nearly cancel can be off by a larger one. A member with unlike atoms of an element gives the sort that its note names. Unless the quantity names an element, that atom can be of another element from one member to the next, as the one that binds comes first. Outside metals each face has its own zero, its vacuum level, so a change of binding energy between faces includes that of their potentials, and spectra wouldn't show it as it stands. Members can differ in their site and coverage, and their own records have the known errors."], "members": [{"member": "SiH4", "note": "2p3/2 of Si in SiH3, bonded to 3 H, and to 3 Co of the surface; counted from free SiH4's Si bonded to 4 H; its sort is unchecked against measurements", "r²SCAN": -2.43, "RPBE": -2.59, "PBEsol": -2.24}, {"member": "SiHMe3", "note": "2p3/2 of Si in C3H9Si, bonded to 3 C, and to 3 Co of the surface; counted from free SiHMe3's Si bonded to H and 3 C; its sort is unchecked against measurements", "r²SCAN": -1.58, "RPBE": -1.68, "PBEsol": -1.41}], "agreement": {"margin": 0.1, "all methods": {"on_each_member's_sign": {"agree": 2, "disagree": 0}, "on_each_pair's_order": {"agree": 1, "disagree": 0}}, "RPBE against r²SCAN": {"on_each_member's_sign": {"agree": 2, "disagree": 0}, "on_each_pair's_order": {"agree": 1, "disagree": 0}, "mean_difference": -0.13, "mean_absolute_difference_as_percent_of_the_mean_size": 6.5, "mean_absolute_difference_in_changes_between_members_as_percent_of_their_mean_size": 7.1}, "PBEsol against r²SCAN": {"on_each_member's_sign": {"agree": 2, "disagree": 0}, "on_each_pair's_order": {"agree": 1, "disagree": 0}, "mean_difference": 0.18, "mean_absolute_difference_as_percent_of_the_mean_size": 9.0, "mean_absolute_difference_in_changes_between_members_as_percent_of_their_mean_size": 2.4}}}, {"quantity": "shift from the substrate's own line, of a surface atom that the species has changed, in eV", "methods_and_checks": ["Plane-wave PAW DFT in VASP 6.6.1, as the difference of total energies with and without a core hole, corrected on a surface for the hole's periodic images. Each functional takes the same structure, which r²SCAN+rVV10 in our DFT code relaxed, mostly from a learned potential's proposal. Each element's binding energies are tied to one measured line, so the functionals' agreement on their size shows little, and it's their changes between members that test them. The runs have a frozen core, and on our test molecules r²SCAN's 2p shifts of Al, Si, P and S were on average 6 to 7% larger than all-electron PySCF's, by up to 0.6 eV, and some metals' were off by as large a share or more. A small shift whose initial- and final-state parts nearly cancel can be off by a larger one. A member with unlike atoms of an element gives the sort that its note names. Unless the quantity names an element, that atom can be of another element from one member to the next, as the one that binds comes first. Outside metals each face has its own zero, its vacuum level, so a change of binding energy between faces includes that of their potentials, and spectra wouldn't show it as it stands. Members can differ in their site and coverage, and their own records have the known errors."], "members": [{"member": "SiH4", "note": "2p3/2 of surface Co bonded to H and 9 Co, and to Si of the species; its own record has a doubt; its sort is unchecked against measurements", "r²SCAN": 0.04, "RPBE": 0.02, "PBEsol": 0.0}, {"member": "SiHMe3", "note": "2p3/2 of surface Co bonded to 9 Co, and to Si of the species; its own record has a doubt; its sort is unchecked against measurements", "r²SCAN": -0.12, "RPBE": -0.17, "PBEsol": -0.19}], "agreement": {"margin": 0.1, "all methods": {"on_each_member's_sign": {"agree": 1, "disagree": 0, "too_close_to_tell": 1}, "on_each_pair's_order": {"agree": 1, "disagree": 0}}, "RPBE against r²SCAN": {"on_each_member's_sign": {"agree": 1, "disagree": 0, "too_close_to_tell": 1}, "on_each_pair's_order": {"agree": 1, "disagree": 0}, "mean_difference": -0.035, "mean_absolute_difference_as_percent_of_the_mean_size": null, "mean_absolute_difference_in_changes_between_members_as_percent_of_their_mean_size": 18.8}, "PBEsol against r²SCAN": {"on_each_member's_sign": {"agree": 1, "disagree": 0, "too_close_to_tell": 1}, "on_each_pair's_order": {"agree": 1, "disagree": 0}, "mean_difference": -0.055, "mean_absolute_difference_as_percent_of_the_mean_size": null, "mean_absolute_difference_in_changes_between_members_as_percent_of_their_mean_size": 18.8}}}]}